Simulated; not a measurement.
{"material": "amorphous C₃₂Si₂₉N₂₆H₁₃ at 2.337 g/cm³", "nominal_atomic_percent": {"C": 32.0, "H": 13.0, "N": 26.0, "Si": 29.0}, "how_its_cells_were_made": "Learned potentials (NEPs) cooled 6 melts of about 108 atoms (starting temperature 3900 to 4000 K) at 8.5 to 140 K/ps, at the stated density. Of several coolings of each, the amorphous one of lowest energy was annealed by the learned potential PET-MAD. The amorphous ones were 6 from NEP89. VASP, in r²SCAN+rVV10 without spin, then relaxed each glass's atoms at 0 K. Springs hindered gas molecules from forming while it was hot. The density is an input. So fast a quench leaves far more dangling bonds than a real film has, and the composition may really crystallise or unmix.", "cell": "Number 3 of 6. One cell's values scatter about the glass's.", "atoms_in_the_cell": {"C": 35, "H": 14, "N": 28, "Si": 31}, "structure": {"method": "A learned potential's quench, last relaxed in r²SCAN+rVV10 by our DFT code.", "cubic_cell_side_angstrom": 10.644, "positions_angstrom": {"C": [[1.94, 10.06, 0.39], [0.64, 10.17, 4.06], [5.35, 0.39, 10.05], [5.31, 1.27, 3.54], [4.97, 8.2, 1.69], [7.65, 9.34, 8.53], [6.52, 1.08, 1.39], [6.51, 1.39, 4.18], [2.44, 5.46, 7.15], [5.3, 1.02, 2.09], [6.56, 0.75, 0.01], [2.91, 1.03, 3.63], [5.99, 5.46, 9.57], [0.5, 5.33, 4.97], [9.75, 5.72, 5.09], [7.12, 7.45, 4.87], [7.21, 5.62, 10.12], [9.32, 10.15, 10.54], [2.8, 10.22, 8.75], [4.08, 1.41, 4.2], [1.91, 10.35, 1.75], [6.57, 1.67, 5.64], [6.11, 7.93, 2.59], [0.72, 9.9, 2.49], [2.07, 6.1, 0.21], [7.18, 4.73, 6.76], [5.92, 4.47, 4.39], [10.52, 8.18, 9.32], [2.97, 10.38, 10.14], [4.16, 0.26, 0.12], [6.08, 8.0, 3.92], [2.94, 0.46, 2.31], [9.95, 9.18, 9.94], [4.11, 0.6, 1.5], [8.33, 5.56, 0.08]], "H": [[2.63, 6.8, 0.83], [7.01, 7.58, 2.09], [5.75, 1.12, 6.17], [4.06, 1.78, 5.21], [7.28, 8.11, 5.72], [2.67, 5.86, 8.15], [2.66, 5.82, 9.98], [5.24, 8.89, 0.89], [4.08, 8.57, 2.22], [3.72, 10.13, 8.16], [4.69, 7.27, 1.18], [5.32, 0.16, 8.99], [1.16, 9.46, 10.62], [5.18, 8.4, 4.39]], "N": [[2.03, 2.86, 5.72], [2.44, 7.87, 5.95], [5.66, 4.71, 1.93], [3.58, 5.86, 4.47], [8.28, 3.11, 2.7], [10.23, 7.18, 1.26], [1.62, 7.27, 3.05], [8.85, 0.26, 2.86], [10.27, 1.83, 1.17], [0.2, 2.49, 4.0], [5.16, 6.49, 6.73], [8.78, 10.33, 5.68], [2.75, 4.57, 2.61], [0.36, 1.42, 8.84], [9.5, 8.3, 3.58], [9.54, 5.9, 7.87], [9.86, 3.29, 6.61], [8.15, 8.43, 7.99], [1.46, 0.25, 6.32], [4.39, 3.31, 10.43], [9.78, 3.48, 9.42], [8.34, 1.3, 8.09], [2.76, 2.32, 8.2], [4.74, 3.78, 7.05], [10.63, 4.47, 1.79], [8.29, 5.76, 2.89], [1.71, 3.19, 0.07], [0.06, 7.99, 6.43]], "Si": [[2.97, 3.57, 6.96], [8.04, 0.89, 6.42], [7.14, 4.45, 2.96], [4.4, 4.81, 3.31], [8.71, 6.93, 4.12], [1.39, 1.16, 4.7], [0.28, 8.08, 2.58], [9.39, 5.73, 1.59], [9.78, 7.61, 7.77], [9.77, 2.38, 8.09], [9.96, 0.18, 1.57], [3.04, 2.8, 9.77], [2.02, 5.85, 3.68], [6.34, 5.94, 5.55], [0.41, 6.79, 10.45], [9.68, 5.17, 9.46], [5.31, 4.5, 0.29], [7.68, 1.47, 2.8], [9.45, 9.94, 4.2], [8.97, 4.82, 6.59], [1.69, 4.53, 1.23], [10.05, 2.97, 2.52], [6.08, 3.46, 5.94], [5.66, 5.14, 7.77], [1.75, 0.81, 7.95], [1.2, 6.64, 6.29], [7.99, 0.33, 9.53], [0.23, 2.42, 10.31], [3.6, 6.56, 6.04], [1.27, 9.23, 5.68], [0.53, 3.51, 5.36]]}}, "density": {"method": "It's an input.", "g_per_cm3": 2.34}, "pressure": {"method": "The static pressure at that density, in r²SCAN+rVV10 by our DFT code.", "known_error": "It was within 1.5 GPa of VASP's in 19 films. It depends on the quench, and isn't a prediction of a deposited film's stress.", "gpa": -0.9}, "thermal_conductivity": {"method": "Calculated by the harmonic theory of Allen and Feldman, in r²SCAN+rVV10 without spin, by our plane-wave PAW DFT code. That relaxed the cell's atoms again at its volume, to 0.003 eV/Å, and found its force constants by perturbation theory, at 500 eV and the k-point (¼, ¼, ¼). They were interpolated to 4×4×4 wavevectors. The long-ranged forces of the Born charges are left out in this cell, where the filled and empty levels at that k-point, which may be a defect's, lie within 0.5 eV, and the levels there are smeared by 0.05 eV. A mode's diffusivity sums its couplings to the others by the heat flux, and we gave that sum's delta function a Gaussian's standard deviation of 1.9 meV, which is four spacings of the lower half of the modes. The modes have Bose–Einstein statistics, and the structure is frozen at every temperature. Anharmonicity, the long free paths of sound waves, any electrons' heat and a film's interfaces are left out.", "known_error": "It failed its check, and can read far too low. For 17 films of silicon nitride, silicon and carbon at room temperature, it gave a median 0.7 of the measured value, and 0.4 to 1.0 for eight in ten. It told them apart no better than one constant does. Hydrogenated silicon came out at a third of the measured value, and a bulk diamond-like carbon at under a tenth. Three carbon films read 0.8 to 1.5 at room temperature, and 0.4 to 0.9 at 100 K.", "cautions": ["Some of these results are doubtful; see the notes after them."], "at_300_k_w_per_m_k": 0.965, "along_x_y_and_z_at_300_k_w_per_m_k": [0.999, 0.793, 1.1], "by_temperature_w_per_m_k": {"100 K": 0.388, "150 K": 0.605, "200 K": 0.766, "250 K": 0.881, "300 K": 0.965, "400 K": 1.07, "500 K": 1.13, "600 K": 1.17}, "notes_on_the_results": {"cautions": ["In this cell, halving or doubling the Gaussian changes the value at 100 K by 10%."]}}, "run_times": ["r²SCAN+rVV10 relaxation, perturbation theory and Allen–Feldman sums in our DFT code (108 atoms): 622 s on 16 vCPUs (AMD EPYC)."]}